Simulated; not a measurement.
{"formula": "PaHg", "space_group": "P-6m2", "property": "Bader charges", "method": {"name": "r²SCAN, with Bader's analysis of the density", "program": "our DFT code", "known_error": "In our tests on over 100 crystals, our DFT code's and VASP's mean charges of an element differed by 0.01 e in the median, and by about 0.3 e at most, in perchlorates, where our DFT code's match a calculation with all the electrons."}, "notes": ["A Bader charge is not an oxidation state: in a salt it's usually smaller, and in an alloy it also counts how the atoms share the space.", "Our own script averages the atoms' charges, and gives any maximum of the density on a bond between two like atoms of a non-metal or metalloid to those atoms.", "Electrons between the atoms, as in an electride, count as an atom's unless the density has a maximum there.", "The values leave out spin–orbit coupling.", "The remaining notes are on the crystal's structure and ground state.", "Few compounds of Pa have been made, so a missing competing phase is likelier than usual.", "DFT can miss strong correlation in the 5f bands of protactinium, so the real states at the Fermi level may be quite different."], "caution": "The crystal's structure or ground state is in some doubt; see the notes after the results.", "values": {"mean_charges_e": {"Pa": 0.55, "Hg": -0.55}, "mean_basin_volumes_Å3": {"Pa": 24.3, "Hg": 23.8}}, "structure": {"cell": {"a": 3.165, "c": 5.544}, "sites": [["Pa", "1a", 0, 0, 0], ["Hg", "1d", "1/3", "2/3", 0.5]], "relaxed_in": "r²SCAN", "starting_structure": "a calculated one from the Open Quantum Materials Database"}, "ground_state": {"method": "r²SCAN", "program": "our DFT code", "energy_above_hull_meV_per_atom": 45, "magnetic_order": "none"}, "notes_on_the_results": {"notes": ["The remaining notes are on the crystal's structure and ground state.", "Learned potentials relaxed some other structures of this formula and put them higher, and DFT didn't calculate them, so one may still be lower."]}, "run_times": {"this_property": ["Our DFT code, r²SCAN single point with Bader charges (2 atoms, 5,292 k-points): 37 s on 4 vCPUs (Intel Xeon)."]}}